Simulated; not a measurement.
{"formula": "Hf3Nb2In3", "space_group": "Immm", "property": "relaxed structure and formation energy", "method": {"name": "r²SCAN", "program": "dft", "known_error": "On alloys and other crystals with few anions or none in our tests, it missed measured formation enthalpies by 0.05 eV per atom and volumes by 1.5% on average. Its competing phases and elements may have used any of our builds. Put on one zero, their energies agreed within 0.13 meV per atom in nine of ten, but about one magnetic run in fifty ended in another state."}, "notes": ["A learned potential took the relaxation's first steps, and DFT finished it. No distortion of lower symmetry was looked for, except any that an order of spins or orbitals brings, so the crystal may be unstable against one.", "The values with spin–orbit coupling rest on a further run, with no atom moved. All the others leave it out.", "The hull is built from a list of measured and predicted phases of these elements, in the same method. Most of those were relaxed by a learned potential and then loosely by DFT, which in a few left the potential's cell as it was.", "In our tests the cohesive energies of 22 transition metals missed by 0.4 eV per atom on average, and a compound carries its elements' errors in proportion.", "The states at the Fermi level are averaged over about 0.1 eV.", "A label such as Hf1 counts that element's sites, in the structure's order.", "The formation energy is relative to hcp Hf, bcc Nb and tetragonal In."], "structure": {"cell": {"a": 3.972, "b": 4.453, "c": 18.614}, "sites": [["Hf", "2a", 0, 0, 0], ["Hf", "4j", 0.5, 0, 0.3743], ["Nb", "4i", 0, 0, 0.2521], ["In", "2c", 0.5, 0.5, 0], ["In", "4j", 0.5, 0, 0.1333]], "relaxed_in": "r²SCAN", "before_relaxation": {"source": "a calculated one from the Alexandria database", "space_group": "Immm", "cell": {"a": 3.932, "b": 4.52, "c": 18.761}, "sites": [["Hf", "2a", 0, 0, 0], ["Hf", "4j", 0.5, 0, 0.3737], ["Nb", "4i", 0, 0, 0.2532], ["In", "2c", 0.5, 0.5, 0], ["In", "4j", 0.5, 0, 0.1338]]}}, "values": {"formation_energy_eV_per_atom": -0.155, "energy_above_hull_meV_per_atom": 43, "cohesive_energy_eV_per_atom": 5.05, "band_gap_eV": 0.0, "states_at_fermi_level_per_eV_per_atom": 0.7, "unenhanced_sommerfeld_coefficient_mJ_per_K2_per_mol_of_atoms": 1.65, "density_g_per_cm3": 10.75, "volume_Å3_per_atom": 20.58, "magnetic_order": "none", "formation_energy_with_spin_orbit_eV_per_atom": -0.159, "band_gap_with_spin_orbit_eV": 0.0, "states_at_fermi_level_with_spin_orbit_per_eV_per_atom": 0.71, "dimensions_of_bonding": 3, "is_polar": false, "nearest_neighbours_Å": {"Nb–In": 2.97, "Hf–In": 2.98}, "neighbours": {"Hf1": "8 In (4 at 2.98 and 4 at 3.18 Å) and 4 Hf at 3.23 Å [cuboctahedron]", "Hf2": "6 In (4 at 2.99 and 2 at 3.07 Å), 4 Nb (2 at 3.02 and 2 at 3.24 Å) and 2 Hf at 3.23 Å [cuboctahedron]", "Nb": "4 In (2 at 2.97 and 2 at 3.08 Å), 4 Nb at 2.98 Å and 4 Hf (2 at 3.02 and 2 at 3.24 Å) [cuboctahedron]", "In1": "8 Hf (4 at 2.98 and 4 at 3.07 Å) and 4 In at 3.33 Å [cuboctahedron]", "In2": "4 Nb (2 at 2.97 and 2 at 3.08 Å), 6 Hf (4 at 2.99 and 2 at 3.18 Å) and 2 In at 3.33 Å [cuboctahedron]"}, "lowest_mixture_of_other_formulas": [{"formula": "HfIn", "space_group": "P4/mmm", "share_of_atoms": 0.375, "formation_energy_eV_per_atom": -0.257, "structure_is_by_analogy": true}, {"formula": "Hf3NbIn2", "space_group": "Cmmm", "share_of_atoms": 0.375, "formation_energy_eV_per_atom": -0.215, "structure_is_from": "Alexandria"}, {"formula": "Nb3In", "space_group": "P4/mmm", "share_of_atoms": 0.25, "formation_energy_eV_per_atom": -0.085, "structure_is_from": "Alexandria"}], "energy_above_that_mixture_meV_per_atom": 43}, "notes_on_the_results": {"notes": ["Another structure of this formula, one built by analogy with a form of Hf₃Nb₂Ga₃, in space group P6_3/mcm, lies 15 meV per atom below the crystal. That structure has a formation energy of −0.170 eV per atom and 20.9 Å³ per atom, and is listed with 16 atoms in its primitive cell. On its own mesh of k-points, that structure's gap is zero in r²SCAN.", "No lower state came from starting with parallel or opposed spins."]}, "run_times": {"relaxation_and_ground_state": ["The learned potential PET-MAD, first guess at the structure, which DFT may not use (8 atoms): 14 s on 4 vCPUs (Intel Xeon).", "r²SCAN single point, 7 runs (8 atoms): from 11 s (192 k-points, light settings) to 28 s (576 k-points) on 4 vCPUs (AMD EPYC), summing to 2.3 min.", "r²SCAN single point, 4 runs (16 atoms, spin-polarised, light settings): from 14 s to 21 s (both of those: 100 k-points) on 16 vCPUs (AMD EPYC), summing to 71 s.", "r²SCAN relaxation, 2 runs (8 atoms): 12 s (243 k-points, 5 steps) and 19 s (576 k-points, 9 steps) on 16 vCPUs (AMD EPYC).", "r²SCAN single point with band energies (8 atoms, 320 k-points, bands at 239 k-points): 11 s on 16 vCPUs (AMD EPYC).", "r²SCAN single point with density of states (8 atoms, 144 k-points, 1,152-point k-mesh for the density of states): 11 s on 16 vCPUs (AMD EPYC).", "r²SCAN+SOC single point with density of states (8 atoms, 144 k-points, 1,152-point k-mesh for the density of states): 29 s on 16 vCPUs (AMD EPYC).", "Together these used 51 vCPU-minutes."]}}